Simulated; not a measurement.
{"formula": "KNaRhCl6", "space_group": "P312", "property": "effective masses", "method": {"name": "r²SCAN+rVV10 without spin–orbit coupling or phonons, as the bare bands' conductivity masses, averaged over each edge's carriers at 300 K", "program": "The DFT code and BoltzTraP2 26.3.1", "known_error": "Our tests don't cover masses that fail their checks, or that are from a gap under 0.1 eV."}, "notes": ["Carrier masses, by BoltzTraP2 on the DFT code's bands in r²SCAN+rVV10 without spin–orbit coupling, whose gap is 0.06 eV. They are averaged over the carriers in all of a band edge's valleys at 300 K, with one relaxation time. The figures in these notes are only a guide, and aren't given as values.", "Values are capped at 50 mₑ. A heavier mass is only rough, and the interpolation's noise can make it far too light.", "The remaining notes are on the crystal's structure and ground state.", "Without a U, the gap in r²SCAN+rVV10 of a compound with moments on an open d shell can be several times too narrow.", "r²SCAN+rVV10 can choose the wrong magnetic order, or give one to a crystal that really has none."], "caution": "Some of these results are doubtful; see the notes after them.", "structure": {"cell": {"a": 6.731, "c": 6.266}, "sites": [["K", "1a", 0, 0, 0], ["Na", "1d", "1/3", "2/3", 0.5], ["Rh", "1f", "2/3", "1/3", 0.5], ["Cl", "6l", 0.3897, 0.047, 0.7144]], "relaxed_in": "r²SCAN+rVV10", "starting_structure": "a calculated one from the Alexandria database"}, "values": {"electron_mass_mₑ": null, "hole_mass_mₑ": null}, "ground_state": {"method": "r²SCAN+rVV10", "program": "dft", "energy_above_hull_meV_per_atom": 84, "magnetic_order": "antiferromagnetic"}, "notes_on_the_results": {"notes": ["Electrons: 1.82 mₑ in the ab plane and 68 along c, with a harmonic mean of 2.69. Their density-of-states mass, with all bands and valleys, is 2.60 mₑ. At the edge's own wavevector, the next band of its spin lies 2.18 eV higher. Among the states within 0.1 eV of the edge, that vertical distance falls to about 2.05 eV.", "Holes: 5.07 mₑ in the ab plane and 13.3 along c, with a harmonic mean of 6.38. Their density-of-states mass, with all bands and valleys, is 7.93 mₑ. At the edge's own wavevector, the next band of its spin lies 0.31 eV lower. Among the states within 0.1 eV of the edge, that vertical distance falls to about 0.09 eV.", "The magnetic cell is twice as large as the crystal's primitive cell. That folds the bands, so the next band can be the same one, brought from another wavevector.", "With a gap under 0.1 eV the masses are unsure, since a slight error in the levels could close it, or change a light mass greatly.", "The remaining notes are on the crystal's structure and ground state.", "The Rh ions lie on a symmetry axis and, by a rough count from the net moment, may have their d level partly filled. Uniform strains that split it led to no clearly lower state, but no run started from a Jahn–Teller distortion that alternates from ion to ion. So r²SCAN+rVV10 could have missed a gap that needs such a distortion, or an order of the orbitals or charges.", "The ground state leaves out spin–orbit coupling, which is strong on Rh, and can change or remove the moments, and with them the order and any gap."]}, "run_times": {"this_property": ["r²SCAN+rVV10 single point with band energies, 4 runs (18 atoms, 256 k-points, spin-polarised): from 43 s (bands at 24 k-points) to 3.8 min (bands at 320 k-points) on 16 vCPUs (Intel Xeon), summing to 8.1 min.", "BoltzTraP2, band interpolation and Boltzmann transport (18 atoms, 10 bands, 68 irreducible k-points): 5 s on 4 vCPUs (AMD EPYC).", "Together these used 2.2 vCPU-hours."]}}